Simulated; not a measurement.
{"formula": "ZrO2", "space_group": "Pca2_1", "property": "point defect", "of": {"defect": "S on O's site", "site": ["O", "4a", 0.1342, 0.4323, 0.3582]}, "method": {"name": "r²SCAN supercell at one k-point, searched from several starting structures in PBEsol, corrected for its size, and set against HSE06's band edges, with the energies of the states that are stable or nearly so from a larger supercell of 192 atoms", "program": "VASP 6.6.1, with our DFT code for the band edges and the permittivity, and pydefect 0.10.1 for the correction", "known_error": "This sort of defect wasn't checked systematically, but donors' levels deeper than 0.1 eV were 0.4 eV from measured ones on average, and anion vacancies' 0.6 eV; formation energies were 0.5 eV off for Schottky and Frenkel pairs, nearly all in halides, and a like calculation of neutral oxygen vacancies was 0.8 eV off; those tests had no larger supercell."}, "notes": ["The remaining notes are on the crystal's structure and ground state.", "The gap in r²SCAN is typically 20 to 30% too narrow, by our tests."], "caution": "Some of these results are doubtful; see the notes after them.", "values": {"host_band_gap_eV": 5.5, "stable_charges": null, "transition_levels": [{"charges": "+4/+2", "above_valence_band_eV": 1.43, "below_conduction_band_eV": 4.07}, {"charges": "+2/0", "above_valence_band_eV": 1.87, "below_conduction_band_eV": 3.62}, {"charges": "0/-2", "above_valence_band_eV": null, "below_conduction_band_eV": null}, {"charges": "-2/-3", "above_valence_band_eV": null, "below_conduction_band_eV": null}], "formation_energy_with_fermi_level_at_valence_band_top_eV": {"+4": -4.38, "+3": -2.15, "+2": -1.53, "+1": 0.66, "0": 2.21, "-1": 7.64, "-2": null, "-3": 17.84, "-4": 23.93}, "formation_energy_with_fermi_level_in_mid_gap_eV": 2.21, "growth_for_these_energies": {"favours_the_defect": "most", "chemical_potentials_from_elements_at_0_K_eV": {"S": 0.0, "O": -2.78}, "in_equilibrium_with": ["solid ZrOS from the Materials Project"]}, "unpaired_electrons": {"+4": 0, "+2": 0, "0": 0, "-2": 0, "-3": 1}, "capture_of_a_carrier": {"charge_before": 2, "captures": "electron", "zero_phonon_line_eV": 3.3, "relaxation_energy_eV": 2.6, "mean_phonon_energy_meV": 40, "huang_rhys_factor": 64.5, "classical_barrier_to_nonradiative_capture_eV": 0.05, "emission_peak_if_radiative_eV": null, "emission_width_at_300_K_eV": null}}, "structure": {"cell": {"a": 5.287, "b": 5.073, "c": 5.098}, "sites": [["Zr", "4a", 0.0306, 0.2336, 0], ["O", "4a", 0.1342, 0.4323, 0.3582], ["O", "4a", 0.2294, 0.9637, 0.7512]], "relaxed_in": "r²SCAN", "starting_structure": "a calculated one from the Materials Project"}, "ground_state": {"method": "r²SCAN", "program": "our DFT code", "energy_above_hull_meV_per_atom": 17, "magnetic_order": "none"}, "notes_on_the_results": {"notes": ["Charges from +4 to −4 were calculated, in a supercell of 96 atoms whose images lie 10.6 Å apart. There, at one mean-value k-point, away from Γ, VASP relaxed 99 defect structures with PBEsol, and then, with r²SCAN, the best at each charge that the defect held. A relaxation stops, often at its first step in the second functional, once it is predicted to gain under 4 meV more in the first or 8 meV in the second, and that gain is counted. One that runs out of steps may have up to 50 meV left. The size correction (after Kumagai and Oba) uses a static permittivity of 22 to 28 by axis. Each of two sites of O had its own search through the charges. The numbers here are for the site O1, on which the defect costs least in r²SCAN, to within 0.1 eV, in mid-gap.", "Aligned by the mean electrostatic potential, HSE06's valence-band top lies 0.73 eV below r²SCAN's, and its conduction-band bottom 0.38 eV above r²SCAN's, whose gap is 4.39 eV with the supercell's settings. Unless it is said below, a deep level stays put while those edges move, so its depth changes by that edge's shift.", "With r²SCAN, VASP also relaxed the states that are stable or nearly so in a larger supercell, of 192 atoms whose images lie 14.4 Å apart, and corrected them likewise. That changed their energies by +0.21 eV at +4, +0.04 eV at +3, −0.03 eV at +2, +0.02 eV at +1, +0.01 eV at 0, −0.03 eV at −1, −0.10 eV at −2 and −0.08 eV at −3. The results include those changes, while the structures, the relaxation that follows a capture and any other state's energy are the first cell's. Counting from the valence-band top, the first cell alone gave (+4/+2) at 1.55 eV; (+2/0) at 1.85 eV; (0/−3) at 5.24 eV. Not all of that is settled. A still larger cell might move (+4/+2) by up to as much again, either way.", "The level (+4/+2) takes more than one electron at once (negative U), and there the charge +3 lies 0.80 eV higher. The level (+2/0) takes more than one electron at once (negative U), and there the charge +1 lies 0.33 eV higher.", "At a charge of 0, it has 3 Zr at 2.37 to 2.52 Å and 5 O at 2.61 to 2.83 Å, where O had 3 Zr at 2.04 to 2.16 Å and 5 O at 2.54 to 3.00 Å, and lies 0.5 Å off the site. At a charge of +2, it has 1 O at 1.69 Å, where O had 3 Zr at 2.04 to 2.16 Å, and lies 0.3 Å off the site, and one O atom has moved 0.8 Å towards the defect's site. At a charge of −3, with one unpaired electron and 67% of the atoms' spin on two Zr, it has 4 Zr at 2.38 to 2.54 Å and 5 O at 2.62 to 2.90 Å, where O had 3 Zr at 2.04 to 2.16 Å and 4 O at 2.73 to 3.00 Å, and lies 0.7 Å off the site. At a charge of +4, it has 2 O at 1.60 Å, where O had 3 Zr at 2.04 to 2.16 Å, and lies 1.2 Å off the site, and one Zr atom has moved 0.7 Å away from the defect's site.", "At a charge of +2 the defect can capture an electron from the conduction-band bottom, which frees 3.30 eV. The atoms then move, by 6.2 amu^½ Å in mass-weighted distance, and give 2.60 eV to phonons, so the emission peaks at 0.69 eV. Of that relaxation, 0.28 eV is the correction for the cell's size, mostly for the ions' polarisation beyond it. The motion and its forces are only those within the cell. By the forces that set off that motion, the phonons' mean energy is 40 meV, and so the Huang–Rhys factor is 65. That makes the band 0.76 eV wide at half its height in the cold, and 0.94 eV at 300 K. The two states' parabolas cross 0.05 eV up, which is the classical barrier to capture without light. Any error in HSE06's gap passes into these energies. This capture is at the level (+2/+1), 2.20 eV above the valence-band top and 3.30 eV below the conduction-band bottom. That isn't among the levels above, since the state at a charge of +1 misses being stable by 0.33 eV where it comes nearest. In that state, with one unpaired electron and 67% of the atoms' spin on one S and one O, it has 3 Zr at 2.38 to 2.53 Å and 5 O at 2.50 to 2.87 Å, where O had 3 Zr at 2.04 to 2.16 Å and 4 O at 2.54 to 3.00 Å, and lies 0.4 Å off the site. Stiff modes rule the phonons' mean energy, so the Huang–Rhys factor is a lower bound. By these energies so much of what the capture frees goes to phonons that it would hardly give light, so its peak and width are only for information. The electron is taken from its band's edge, though by this method it first traps itself in this crystal, by perhaps 0.28 eV, which would lower the zero-phonon line by as much. In our tests in GaN, this method's emission peaks were 0.15 to 0.9 eV too low.", "The levels on the other site are only for information, and are from r²SCAN's energies in the first supercell, counted from HSE06's valence-band top. On O2 it costs 0.70 eV more in mid-gap, and has (+4/+2) at 1.77 eV; (+2/0) at 1.95 eV; (0/−2) at 4.91 eV.", "The closed shell at a charge of −2 came out unstable beside a stable open one, from whose structure it wasn't started. So a lower form or spin of it may have been missed, and its energy and levels aren't settled.", "These numbers aren't settled, and are only for information. The charges that came out stable are +4, +2, 0 and −3. With the Fermi level at the valence-band top, the formation energy came out at 12.78 eV at a charge of −2. Counted from the valence-band top, the runs put the level (0/−3) at 5.21 eV.", "O₂ is taken as no richer than at 1000 K and 1 bar, and all else is at 0 K. With the Fermi level less than 1.10 eV above the valence-band top its energy is below zero, so it would form until it had pushed the Fermi level back.", "At a charge of −4, where it isn't stable, the last carriers may be the band's own, which only so small a cell holds near the defect. The size correction reaches 1.6 eV in the first supercell, so the energy at a charge of +4 is less sure. Its structure at a charge of −2 isn't described here, and may differ by bonds that are broken or made. No charge more positive than +4 was calculated, though it may reach one, so a level may be missing, and the formation energy too high. An electron that might trap itself beside it wasn't sought. Only the nearest neighbours are listed, so longer bonds may be left out. An element's sites are numbered in the order in which the structure lists them. HSE06 often makes so wide a gap too narrow, by a few tenths of an eV or, in the widest, by over 2 eV, so levels may lie further from one edge or both than is given, and one just inside the true gap may be missed. The edges' error also passes into the formation energies of charged states, and of those with a shallow or localised carrier.", "The remaining notes are on the crystal's structure and ground state.", "The crystal lies 17 meV per atom above another structure of this formula, a measured one (COD 2300296) in space group P2_1/c."]}, "run_times": {"this_property": ["Our DFT code, r²SCAN single point (12 atoms, 72 k-points): 4 s on 4 vCPUs (AMD EPYC).", "Our DFT code, HSE06 single point with band energies (12 atoms, 36 k-points, bands at 8 k-points): 55 s on 16 vCPUs (Intel Xeon).", "Our DFT code, r²SCAN single point with band energies (12 atoms, 128 k-points, bands at 4 k-points): 6 s on 4 vCPUs (AMD EPYC).", "Our DFT code, r²SCAN DFPT Γ-point phonons, permittivity and Born charges with their ground state (12 atoms, 72 k-points, further k-points of its own for the field's response): 13 s on 16 vCPUs (AMD EPYC).", "pydefect, finite-size charge corrections, 127 runs: 2 to 6 s each on 4 vCPUs, summing to 5.2 min.", "Its runs, timed or not, include those on the perfect crystal, and any on an element, but not those behind its hull of competing phases."]}}